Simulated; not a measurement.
{"formula": "MnSi", "space_group": "P2_13", "property": "dilute substitutional solute", "of": {"solute": "As"}, "method": {"name": "r²SCAN supercell, relaxed in a fixed cell and corrected for its strain", "program": "dft", "known_error": "In pure non-magnetic metals, plain r²SCAN missed 22 measured heats of solution by 0.13 eV on average and up to 0.5, 32 changes of volume by 0.6 Å³ and up to 3.8, with transition metals' the worst, and 18 bindings with a vacancy by 0.07 eV and up to 0.2, and all three heats at saturation were 0.3 to 0.7 eV too high; no compound was checked; no magnet was checked in this functional."}, "notes": ["Those differ slightly, which adds to the error of any difference between the runs, and can by itself fail a check.", "One atom of As took the place of one of Si or Mn in a ferromagnetic supercell of 72 atoms that repeats every 10.2 Å, and the atoms were relaxed in the fixed cell. Each of two unlike sites was calculated.", "The remaining notes are on the crystal's structure and ground state.", "r²SCAN can give a metal moments that are too large, or that the real one lacks, and can choose the wrong order."], "values": {"replaces": "Si", "heat_of_solution_from_its_element_eV": 0.62, "chemical_potential_of_the_replaced_atom_for_that_heat_from_its_element_eV": -0.14, "heat_of_solution_at_saturation_eV": 1.0, "change_of_volume_Å3_per_solute_atom": 2.2, "solute_moment_μB": -0.1}, "structure": {"cell": {"a": 4.557}, "sites": [["Mn", "4a", 0.1109, 0.1109, 0.1109], ["Si", "4a", 0.4047, 0.4047, 0.4047]], "relaxed_in": "r²SCAN", "starting_structure": "a measured one from the Crystallography Open Database"}, "ground_state": {"method": "r²SCAN", "program": "dft", "energy_above_hull_meV_per_atom": 0, "magnetic_order": "ferromagnetic"}, "notes_on_the_results": {"notes": ["Its heat of solution on Si is 0.62 eV, counted from black As (space group Cmce, not its usual form). That is for the growth of the host that favours the solute most, with a chemical potential, counted from the element at 0 K, of −0.14 eV for Si, in equilibrium with solid Mn₅Si₃ from the Materials Project. The heat would be 3.18 eV on Mn, in the growth that favours each. So those differences needn't be site preferences. The As prefers the site of Si to that of Mn by 2.64 eV where the host is grown poorest in Si, and the site of Si to that of Mn by 2.48 eV where it is poorest in Mn. At saturation the heat on Si is 1.00 eV, with chemical potentials, counted from the elements at 0 K, of −0.29 eV for As and −0.06 eV for Si, in equilibrium with solid MnAs from the Materials Project. The higher the heat at saturation, the less dissolves.", "With the As on Si, relaxing moves the nearest atoms: 7 Mn by 0.01 Å outwards on average. The As ends 0.02 Å off the site, and as nearest neighbours has 7 Mn at 2.34 to 2.54 Å. By the cell's stress and the host's bulk modulus, each atom of As would swell the crystal by 2.2 Å³, or 19% of a mean atom's volume. The As has a moment of 0.13 μB, against the host's. It changes the crystal's net moment by −0.70 μB.", "On Mn the As would change the volume by +3.7 Å³, has next to no moment, and has 7 Si at 2.59 to 2.66 Å and 6 Mn at 2.61 to 2.94 Å.", "No site between the atoms was calculated. Each cell was relaxed again after the As had been pushed 0.3 Å off its place, so that no symmetry could hold it. That gained no more than 0.02 eV. A lower form may still have been missed. Zero-point motion and the entropy of vibrations are left out."]}, "run_times": {"this_property": ["Choice of a supercell: 3 s on 16 vCPUs (AMD EPYC).", "r²SCAN single point, 3 runs (8 atoms, 1,458 k-points, spin-polarised): 27 to 28 s each on 4 vCPUs (AMD EPYC), summing to 83 s.", "r²SCAN single point (72 atoms, 162 k-points, spin-polarised): 7.7 min on 32 vCPUs (AMD EPYC).", "r²SCAN single point (72 atoms, 162 k-points, spin-polarised): 10 min on 16 vCPUs (AMD EPYC).", "r²SCAN relaxation in a fixed cell, 5 runs (72 atoms, 3×3×3 k-mesh, spin-polarised): from 3.6 min (5 steps) to 5.2 min (7 steps) on 16 vCPUs (AMD EPYC), summing to 22 min.", "r²SCAN relaxation in a fixed cell (72 atoms, 3×3×3 k-mesh, spin-polarised, 4 steps): 38 min on 16 vCPUs (Intel Xeon).", "Together these used 23 vCPU-hours.", "Its runs, timed or not, include those on the perfect crystal, but not any shared ones behind its elements' energies and its competing phases."]}}